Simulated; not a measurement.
{"formula": "ScAg2Bi", "space_group": "P4/mmm", "property": "relaxed structure and formation energy", "method": {"name": "r²SCAN", "program": "dft", "known_error": "On compounds other than oxides and halides in our tests, it missed measured formation enthalpies by 0.06 eV per atom and volumes by 1.6% on average. Its competing phases and elements may have used any of our builds. Put on one zero, their energies agreed within 0.13 meV per atom in nine of ten, but about one magnetic run in fifty ended in another state."}, "notes": ["A learned potential took the relaxation's first steps, and DFT finished it. No distortion of lower symmetry was looked for, except any that an order of spins or orbitals brings, so the crystal may be unstable against one.", "The values with spin–orbit coupling rest on a further run, with no atom moved. All the others leave it out. In our tests on four compounds of Pb, formation energies lay 0.12 eV per atom below measured enthalpies on average without the coupling, and 0.03 below with it.", "The hull is built from a list of measured and predicted phases of these elements, in the same method. Most of those were relaxed by a learned potential and then loosely by DFT, which in a few left the potential's cell as it was.", "In our tests the cohesive energies of 22 transition metals missed by 0.4 eV per atom on average, and a compound carries its elements' errors in proportion.", "Without spin–orbit coupling, which lowers free atoms of Tl, Pb, Bi and Po, the cohesive energy is too high.", "The states at the Fermi level are averaged over about 0.1 eV.", "The formation energy is relative to hcp Sc (ferromagnetic in r²SCAN, unlike the real metal; the moments lower that metal by about 40 meV per Sc atom), fcc Ag and rhombohedral Bi.", "Our list of phases has no other structure of this formula, so none was compared."], "structure": {"cell": {"a": 4.183, "c": 4.855}, "sites": [["Sc", "1a", 0, 0, 0], ["Ag", "2e", 0, 0.5, 0.5], ["Bi", "1c", 0.5, 0.5, 0]], "relaxed_in": "r²SCAN", "before_relaxation": {"source": "a calculated one from the Alexandria database", "space_group": "P4/mmm", "cell": {"a": 4.225, "c": 4.856}, "sites": [["Sc", "1a", 0, 0, 0], ["Ag", "2e", 0, 0.5, 0.5], ["Bi", "1c", 0.5, 0.5, 0]]}}, "values": {"formation_energy_eV_per_atom": -0.271, "energy_above_hull_meV_per_atom": 154, "cohesive_energy_eV_per_atom": 3.28, "band_gap_eV": 0.0, "states_at_fermi_level_per_eV_per_atom": 0.28, "unenhanced_sommerfeld_coefficient_mJ_per_K2_per_mol_of_atoms": 0.66, "density_g_per_cm3": 9.18, "volume_Å3_per_atom": 21.23, "magnetic_order": "none", "formation_energy_with_spin_orbit_eV_per_atom": -0.25, "band_gap_with_spin_orbit_eV": 0.0, "states_at_fermi_level_with_spin_orbit_per_eV_per_atom": 0.28, "dimensions_of_bonding": 3, "is_polar": false, "nearest_neighbours_Å": {"Ag–Ag": 2.96, "Sc–Bi": 2.96}, "neighbours": {"Sc": "4 Bi at 2.96 Å and 8 Ag at 3.20 Å [cuboctahedron]", "Ag": "4 Ag at 2.96 Å, 4 Sc at 3.20 Å and 4 Bi at 3.20 Å [cuboctahedron]", "Bi": "4 Sc at 2.96 Å and 8 Ag at 3.20 Å [cuboctahedron]"}, "lowest_mixture_of_other_formulas": [{"formula": "ScBi", "space_group": "P6_3/mmc", "share_of_atoms": 0.5, "formation_energy_eV_per_atom": -0.85, "structure_is_from": "our own calculations"}, {"formula": "Ag", "share_of_atoms": 0.5}], "energy_above_that_mixture_meV_per_atom": 154}, "notes_on_the_results": {"notes": ["No lower state came from starting with parallel spins.", "Its electrons could fill whole bands, but these overlap the next by at least 1.13 eV."]}, "run_times": {"relaxation_and_ground_state": ["The learned potential PET-MAD, first guess at the structure, which DFT may not use (4 atoms): 13 s on 4 vCPUs (AMD EPYC).", "r²SCAN single point, 4 runs (4 atoms): from 3 s (360 k-points, light settings) to 6 s (360 k-points, spin-polarised, light settings) on 4 vCPUs, summing to 17 s.", "r²SCAN relaxation (4 atoms, 490 k-points, 6 steps): 13 s on 4 vCPUs (Intel Xeon).", "r²SCAN relaxation (4 atoms, 2,420 k-points, 6 steps): 12 s on 16 vCPUs (AMD EPYC).", "r²SCAN single point with band energies (4 atoms, 490 k-points, bands at 242 k-points): 12 s on 4 vCPUs (Intel Xeon).", "r²SCAN single point with density of states (4 atoms, 1,728 k-points): 18 s on 4 vCPUs (Intel Xeon).", "r²SCAN+SOC single point with density of states (4 atoms, 1,728 k-points): 19 s on 16 vCPUs (AMD EPYC).", "Together these used 13 vCPU-minutes."]}}